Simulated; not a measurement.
{"formula": "SrCo3(P2O7)2", "space_group": "P2_1/c", "property": "surface energy and band edges", "of": {"face": "(1 0 -1)", "termination": "O (out of 3 O), with Co at 0.13 Å, O at 0.46 Å, O at 0.88 Å, P at 1.13 Å, 2 O (out of 3 O) at 1.54 Å, P at 1.79 Å, O at 2.21 Å, SrCoO2 at 2.47 Å, O at 2.72 Å, P at 3.14 Å, 3 O at 3.40 Å, Co at 3.56 Å, P at 3.80 Å, O at 3.89 Å, O at 4.05 Å, O at 4.31 Å, O at 4.47 Å, P at 4.56 Å, Co at 4.80 Å, 3 O at 4.95 Å and P at 5.21 Å beneath it as cut"}, "method": {"name": "r²SCAN+U (U = 2.3 eV on Co) on a slab", "program": "dft"}, "notes": ["The cut isn't flat, but goes round some atoms.", "The cut breaks 13.4 Co–O (2.08 to 2.23 Å) and 5.4 Sr–O (2.67 to 2.72 Å) bonds per nm², for the two new faces together.", "In the slab, the orbitals that have a U started from the crystal's own filling. The free atoms were slightly shaken. The outer ions' other fillings weren't searched, and one may lie lower.", "The slab is bare and stoichiometric. A learned potential (PET-OMat) chose its cut and starting positions, from which r²SCAN+U relaxed it.", "The remaining notes are on the crystal's structure and ground state.", "In our tests on oxides, the gap in r²SCAN with a U missed measured ones by 0.5 eV on average, and was about as often too wide as too narrow.", "r²SCAN+U can choose the wrong magnetic order, or give one to a crystal that really has none."], "caution": "Some of these results are doubtful; see the notes after them.", "structure": {"cell": {"a": 7.483, "b": 7.739, "c": 9.539, "beta": 112.11}, "sites": [["Sr", "2a", 0, 0, 0], ["Co", "2b", 0.5, 0, 0], ["Co", "4e", 0.3137, 0.1257, 0.4731], ["P", "4e", 0.1037, 0.0571, 0.7022], ["P", "4e", 0.3889, 0.704, 0.1941], ["O", "4e", 0.098, 0.5164, 0.8051], ["O", "4e", 0.122, 0.1784, 0.5843], ["O", "4e", 0.1832, 0.629, 0.179], ["O", "4e", 0.2295, 0.1161, 0.8642], ["O", "4e", 0.3438, 0.6242, 0.6125], ["O", "4e", 0.4735, 0.5776, 0.1134], ["O", "4e", 0.5003, 0.711, 0.3646]], "relaxed_in": "r²SCAN+U (U = 2.3 eV on Co)", "starting_structure": "a measured one from the Crystallography Open Database", "slab": {"atoms": 88, "thickness_A": 13.7, "surface_cell": {"a": 7.74, "b": 9.66, "gamma": 90.0}}}, "values": {"surface_energy_J_per_m2": null, "ionisation_energy_eV": null, "electron_affinity_eV": null}, "ground_state": {"method": "r²SCAN+U", "program": "dft", "energy_above_hull_meV_per_atom": 0, "magnetic_order": "antiferromagnetic"}, "notes_on_the_results": {"notes": ["The slab, or the cell that it's set against, may not have kept the crystal's state of spins and orbitals. So its figures are unreliable, and none is given as a value."], "on_the_method": {"known_error": "None applies, since it gives no value."}}, "run_times": {"this_property": ["The learned potential PET-OMat, first guess at the structure, which DFT may not use (44 atoms): 13 s on 4 vCPUs (AMD EPYC).", "The learned potential PET-OMat, screening and relaxations of candidate slabs, 5 runs: from 3.3 min (at most 96 atoms, 1 face) to 13 min (at most 200 atoms, 7 faces) on 16 vCPUs (AMD EPYC), summing to 31 min.", "r²SCAN+U relaxation in a fixed cell, 7 runs (spin-polarised): from 2.8 min (44 atoms, 36 k-points, 6 steps) to 9.0 min (88 atoms, 6 k-points, cell with vacuum, 8 steps) on 16 vCPUs (AMD EPYC), summing to 36 min.", "r²SCAN+U single point, 8 runs (spin-polarised): from 27 s (44 atoms, 36 k-points) to 3.3 min (132 atoms, 9 k-points, cell with vacuum) on 16 vCPUs (AMD EPYC), summing to 11 min.", "r²SCAN+U single point with band energies, 3 runs (spin-polarised): from 13 s (44 atoms, 12 k-points, bands at 1 k-point) to 7.0 min (132 atoms, 9 k-points, bands at 17 k-points, cell with vacuum) on 16 vCPUs (AMD EPYC), summing to 7.6 min.", "HSE06 single point with band energies (44 atoms, 12 k-points, bands at 2 k-points, spin-polarised): 2.9 min on 16 vCPUs (AMD EPYC).", "HSE06 single point (88 atoms, 4 k-points, spin-polarised, cell with vacuum): 5.7 h on 32 vCPUs (AMD EPYC).", "Together these used 207 vCPU-hours.", "These runs were for 3 cuts of its faces together."]}}